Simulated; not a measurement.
{"formula": "SrCa2Pd", "space_group": "Cmcm", "property": "orbital make-up of the electronic states", "method": {"name": "r²SCAN, with Löwdin's projections of the states", "program": "our DFT code", "known_error": "In our tests on 61 crystals, our DFT code and VASP agreed within 0.05 eV on a centre and 1 point on a share nine times in ten, but another choice of orbitals often changes a share by 10 to 60% of itself, and typically moves a centre by 0.1 eV, or by 0.3 for an early metal's d and 0.7 for a metal's p."}, "notes": ["Our DFT code projects the states on free atoms' orbitals, made orthogonal by Löwdin's method, and our own script averages over energy, so counts and shares are approximate.", "A shell's centre is the mean energy of the middle 80% of its filled states, over all its element's atoms, and its marks are the means around their 10% and 90% points. Its count includes its share of the bonds, so a formally empty shell has one too.", "Energies are from the Fermi level, and states are counted down to −12 eV. A shell may have gaps between its marks, so its centre is a mean and needn't be a level. Weight in a distant band can pull a mark far out, and the centre too.", "Densities of states are of both spins, and are converged to about 5%, except beside narrow peaks and in dips. Those at the Fermi level are averaged over about 0.1 eV, so beside a steep edge they take in its tail.", "The rest of the states lies in shells that aren't named, such as most elements' outer s, or in no orbital, as between the atoms. Most metals' empty p shells aren't projected on, so their neighbours' counts and shares take in part of that weight.", "The empty d shells of Sr and Ca are projected on for the shares, and not for the counts.", "The d shells of Sr and Ca are wide enough to take in part of the neighbours' states, so their weight at the Fermi level can be too high."], "values": {"filled_shells": {"Pd 4d": {"electrons_per_atom": 9.7, "centre_eV": -2.93, "lower_mark_eV": -3.2, "upper_mark_eV": -2.7}}, "states_at_the_fermi_level_per_eV_per_atom": 0.5, "mean_states_per_eV_per_atom_in_ranges_from_the_fermi_level": {"−1.5 to 0 eV": 0.53, "−0.3 to 0 eV": 0.5, "0 to 0.3 eV": 0.63, "0 to 1.5 eV": 1.1}, "shares_at_the_fermi_level_percent": {"Ca 3d": 34, "Sr 4d": 28, "Pd 4d": 3, "the rest": 35}, "states_at_the_fermi_level_per_eV_per_atom_of_its_element": {"Sr 4d": 0.57, "Ca 3d": 0.34, "Pd 4d": 0.065}}, "structure": {"cell": {"a": 4.197, "b": 13.276, "c": 9.77}, "sites": [["Sr", "4c", 0, 0.076, 0.25], ["Ca", "8f", 0, 0.3475, 0.0691], ["Pd", "4c", 0, 0.752, 0.25]], "relaxed_in": "r²SCAN", "starting_structure": "a calculated one from the Alexandria database"}, "ground_state": {"method": "r²SCAN", "program": "our DFT code", "energy_above_hull_meV_per_atom": 21, "magnetic_order": "none"}, "notes_on_the_results": {"notes": ["Within 1.5 eV of the Fermi level the density of states, per eV and atom and averaged over about 0.1 eV, is highest (1.47) at +0.80 eV. Within 1.5 eV of the Fermi level it is lowest (0.34) at −0.85 eV."]}, "run_times": {"this_property": ["Our DFT code, r²SCAN single point with density of states, 2 runs (8 atoms, 324 k-points, 1,792-point k-mesh for the density of states): 33 to 34 s each on 16 vCPUs (AMD EPYC).", "Of these, the runs added for the analysis of the shells (methods run: r²SCAN) used 8.8 vCPU-minutes.", "Of these, the runs added for the analysis of the Fermi level (methods run: r²SCAN) used 9.1 vCPU-minutes.", "A calculation may also rest on runs that weren't added for it."]}}